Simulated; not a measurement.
{"formula": "Mg3Pd6Pt", "space_group": "P2_1/m", "property": "Bader charges", "method": {"name": "r²SCAN, with Bader's analysis of the density", "program": "our DFT code", "known_error": "In our tests on over 100 crystals, our DFT code's and VASP's mean charges of an element differed by 0.01 e in the median, and by about 0.3 e at most, in perchlorates, where our DFT code's match a calculation with all the electrons."}, "notes": ["Sites are numbered by element in the order of the structure's list, and are given only where an element's atoms differ by 0.05 e or more.", "A Bader charge is not an oxidation state: in a salt it's usually smaller, and in an alloy it also counts how the atoms share the space.", "Our own script averages the atoms' charges, and gives any maximum of the density on a bond between two like atoms of a non-metal or metalloid to those atoms.", "Electrons between the atoms, as in an electride, count as an atom's unless the density has a maximum there.", "The values leave out spin–orbit coupling."], "structure": {"cell": {"a": 7.433, "b": 4.547, "c": 9.767, "beta": 110.9}, "sites": [["Mg", "2e", 0.0751, 0.25, 0.2277], ["Mg", "2e", 0.3012, 0.25, 0.0216], ["Mg", "2e", 0.681, 0.25, 0.6161], ["Pd", "2e", 0.0988, 0.25, 0.7294], ["Pd", "2e", 0.2963, 0.25, 0.5351], ["Pd", "2e", 0.4813, 0.25, 0.323], ["Pd", "2e", 0.503, 0.25, 0.8346], ["Pd", "2e", 0.6955, 0.25, 0.1353], ["Pd", "2e", 0.8938, 0.25, 0.924], ["Pt", "2e", 0.9007, 0.25, 0.4348]], "relaxed_in": "r²SCAN", "starting_structure": "a calculated one from the Alexandria database"}, "values": {"mean_charges_e": {"Mg": 1.6, "Pd": -0.71, "Pt": -0.53}, "charges_of_unlike_sites_e": {"Pd1": -0.59, "Pd2": -0.59, "Pd3": -0.86, "Pd4": -0.53, "Pd5": -0.58, "Pd6": -1.11}, "mean_basin_volumes_Å3": {"Mg": 5.5, "Pd": 19.8, "Pt": 18.8}}, "ground_state": {"method": "r²SCAN", "program": "our DFT code", "energy_above_hull_meV_per_atom": 52, "magnetic_order": "none"}, "run_times": {"this_property": ["Our DFT code, r²SCAN single point with Bader charges (20 atoms, 288 k-points): 51 s on 16 vCPUs (Intel Xeon)."]}}